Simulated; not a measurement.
{"formula": "Ca3Ti2O7", "space_group": "Imm2", "property": "piezoelectric response", "method": {"name": "r²SCAN, from the Berry phases and stresses of strained cells, the Born charges and the vibrations at Γ, at 0 K", "program": "dft", "known_error": "In our tests of r²SCAN on three crystals like wurtzite, d₃₃ was 2 to 20% from the measured one, and a soft crystal's coefficients, or those whose electrons' and atoms' parts largely cancel, can be much further off."}, "notes": ["The coefficients are the independent ones of one domain, in Voigt's notation, with x along a and y in the plane of a and b. e is for a held strain, and d for a free crystal. Both change sign in the inverted crystal.", "The remaining notes are on the crystal's structure and ground state.", "The gap in r²SCAN is typically 20 to 30% too narrow, by our tests."], "structure": {"cell": {"a": 3.84, "b": 19.425, "c": 3.882}, "sites": [["Ca", "2a", 0, 0, 0], ["Ca", "4d", 0, 0.1851, 0.0416], ["Ti", "4d", 0, 0.3991, 0.0499], ["O", "2b", 0, 0.5, 0.0966], ["O", "4d", 0, 0.0986, 0.5791], ["O", "4d", 0, 0.3004, 0.0902], ["O", "4d", 0, 0.4007, 0.5739]], "relaxed_in": "r²SCAN", "starting_structure": "a calculated one from the Alexandria database"}, "values": {"largest_longitudinal_e_C_per_m2": 8.16, "largest_longitudinal_d_pC_per_N": 63.7, "largest_shear_d_pC_per_N": 62.0, "size_of_hydrostatic_d_pC_per_N": 40.5, "largest_longitudinal_g_mV_m_per_N": 59.2, "largest_thickness_coupling_k2_percent": 42.2, "largest_shear_thickness_coupling_k2_percent": 25.2, "largest_clamped_film_e31f_C_per_m2": 4.43, "largest_harvesting_figure_GPa": 24.3, "e_C_per_m2": {"e15": -4.23, "e24": -0.63, "e31": -1.0, "e32": -0.37, "e33": -8.16}, "d_pC_per_N": {"d15": -61.6, "d24": -7.3, "d31": 4.6, "d32": 18.6, "d33": -63.7}, "elastic_constants_GPa": {"C11": 301, "C12": 103, "C13": 67.5, "C22": 278, "C23": 94.6, "C33": 161, "C44": 86.4, "C55": 68.8, "C66": 89.4}}, "ground_state": {"method": "r²SCAN", "program": "dft", "energy_above_hull_meV_per_atom": 45, "magnetic_order": "none"}, "notes_on_the_results": {"notes": ["The longitudinal e is largest in size along c, at −8.16 C/m². Of that, +0.24 comes from the electrons with the atoms held, and −8.40 from the atoms' shifts, to which the vibration at 123 cm⁻¹ (67% Ca and 32% O, by kinetic energy) gives −4.65.", "A plate's most nearly longitudinal thickness vibration has a coupling k² of up to 42.2%, with the plate's normal along c. Along it, the static permittivity with the cell held is 64.1, and the stiffness against stretching is 161 GPa. A shear thickness vibration's k² is up to 25.2%, with the normal along (x, y, z) = (0.00, 0.67, 0.74). Its motion is along (x, y, z) = (0.00, 0.72, −0.69), with an e of 2.95 C/m² in size and a stiffness at zero field of 60.9 GPa. The static permittivity along that normal is 47.9.", "In a film that its substrate holds in the plane, the transverse coefficient e₃₁,f, which is the charge on its faces for a stretch in the plane, is up to 4.43 C/m² in size, with the film's normal along c. With that normal, e₃₁,f is +4.43 C/m² for a stretch along (x, y, z) = (0.00, 1.00, 0.00), against +2.43 for one across that. Of the +4.43, −0.30 comes from the electrons with the atoms held, and +4.73 from the atoms' shifts. The harvesting figure e₃₁,f²/ε is up to 24.3 GPa, with the normal along (x, y, z) = (0.00, 0.86, 0.50), where e₃₁,f is 3.13 C/m² in size and the film's relative permittivity is 45.4.", "In size, the largest longitudinal d is 63.7 pC/N, along c. The largest voltage coefficient g of a plate with electrodes on its faces, which is d over the free crystal's permittivity, both along its normal, is 59.2 mV m/N, along c. The largest shear coefficient of any cut is 62.0 pC/N in size, with the field along (x, y, z) = (0.00, 0.59, 0.81), and the shear in a plane that contains the field. The hydrostatic coefficient, which is the polarisation that an equal pressure on all sides gives, is 40.5 pC/N in size. For a field along the polar axis, in whichever sense gives the larger result, the least of the three principal strain coefficients is −18.6 pC/N.", "The remaining notes are on the crystal's structure and ground state.", "Another structure of this formula, one from the Materials Project in space group Cmc2_1, lies 35 meV per atom below the crystal."]}, "run_times": {"this_property": ["r²SCAN DFPT Γ-point phonons, permittivity and Born charges with their ground state (12 atoms, 60 k-points, further k-points of its own for the field's response): 32 s on 16 vCPUs (Intel Xeon).", "r²SCAN DFPT Γ-point phonons with their ground state (12 atoms, 240 k-points): 40 s on 16 vCPUs (Intel Xeon).", "r²SCAN single point with Berry-phase polarisation, 4 runs (12 atoms, 7×7×7 k-mesh): 34 to 49 s each on 4 vCPUs (Intel Xeon), summing to 2.8 min.", "r²SCAN single point with Berry-phase polarisation, 3 runs (12 atoms, 7×7×7 k-mesh): 13 to 20 s each on 16 vCPUs (Intel Xeon), summing to 47 s.", "Together these used 43 vCPU-minutes."]}}